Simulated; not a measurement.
{"title": "The residual resistivity of Ru (hcp) with Ta on sites of Ru, 12.0 for each 100 of all its sites", "composition, at.%": {"Ru": 88.0, "Ta": 12.0}, "the perfect crystal": "Ru (hcp), P6_3/mmc (194)", "series": ["The residual resistivity of Ru (hcp) with Ta on sites of Ru", "The residual resistivity of Ru (hcp) with defects, about 12 for each 100 of all the crystal's sites", "The residual resistivity of metals with Ta on sites of the host, about 12 for each 100 of all the crystal's sites"], "method": "The Kubo–Greenwood formula, summed by our own script on the levels and velocities of plane-wave PAW DFT in VASP 6.6.1, in r²SCAN, PBEsol and LDA, all on structures that PBEsol relaxed at 400 eV on 2×2×2 k-points. Each method has one self-consistent run on each cell, on 8 other inequivalent k-points, at 400 eV, with a Gaussian smearing of 0.1 eV and the PBE PAW datasets Ru and Ta. The runs have no spin, and no moments were tried. A periodic cell conducts perfectly by itself, so each one's conductivity, as a mean over directions, was summed with an added scattering rate η of 0.1 to 0.5 eV (a Lorentzian's half width), and fitted to 1/(ρ + aη) + cη. The result is the cells' mean ρ, and the extrapolation is our own. The atoms are at rest, so it leaves out phonons, as well as grain boundaries, surfaces, spin–orbit coupling and localisation beyond the cell.", "structures found by": "Three supercells of different shapes each had 192 Ru sites. In each, 23 random Ru atoms were replaced by Ta. Each cell was shaken and relaxed on the learned potential PET-MAD, and PBEsol then relaxed its atoms and its cell. The disorder is frozen in, and wasn't annealed. We didn't calculate whether the crystal would hold so much, or would hold it in this form, so a real film may instead have other defects, clusters or a second phase.", "our tests": "We compared about 680 of our results with about 3 defects for each 100 sites, in PBEsol, with the dilute limit by another method and program, which they needn't match exactly. In hosts with ample carriers, about 530 defects with no spin gave a median of 0.99 times that limit, with four fifths between 0.78 and 1.22 times, and all between 0.3 and 2.5. Another 70 weak scatterers, whose limit is under 5 µΩ·cm, gave 0.8 to 2.3 times, and 34 that were run with spin 0.2 to 1.9. In semimetals and other hosts with few carriers, 46 gave 0.1 to 3.3 times. That leaves out the cases that we call unresolved and ten whose guests lay in another place, and no larger amount was compared. The functionals share these errors, so their spread is no bound on them.", "lab check": "This method narrowly passed its lab check on crystals. r²SCAN (or PBEsol, for three with moments) was off by a factor of 1.32 on average, where our limit for passing is 1.35, against the measured residual resistivities of 21 crystals with 2 to 26% of vacancies or solutes. It gave 0.6 to 1.3 times the measured value, but 3.5 times for one nitride whose perfect crystal is unstable. It put in the right order all ten pairs that differ only in amount, and whose measured values differ by over 20%. None had interstitials or exchanged atoms, and none was of NiAl, TiN, Ru, Mo, Rh or Ir.", "results": {"r²SCAN": {"the residual resistivity, in µΩ·cm": 36.3, "the same from each cell alone, µΩ·cm": [36.6, 35.6, 36.8], "the same from η of 0.2 to 0.6 eV, µΩ·cm": 38.0, "the same for the perfect crystal, which should give zero, µΩ·cm": 0.3, "states at the Fermi level, per eV and atom": 0.77, "the perfect crystal's states there": 0.83}, "PBEsol": {"the residual resistivity, in µΩ·cm": 35.9, "the same from each cell alone, µΩ·cm": [36.4, 35.2, 36.2], "the same from η of 0.2 to 0.6 eV, µΩ·cm": 37.5, "the same for the perfect crystal, which should give zero, µΩ·cm": 0.3, "states at the Fermi level, per eV and atom": 0.81, "the perfect crystal's states there": 0.85}, "LDA": {"the residual resistivity, in µΩ·cm": 36.0, "the same from each cell alone, µΩ·cm": [37.3, 35.1, 35.6], "the same from η of 0.2 to 0.6 eV, µΩ·cm": 37.5, "the same for the perfect crystal, which should give zero, µΩ·cm": 0.3, "states at the Fermi level, per eV and atom": 0.81, "the perfect crystal's states there": 0.86}}, "the methods' range, as % of their mean": 1, "the resistivity over the number of defects for each 100 of all the sites, µΩ·cm": {"r²SCAN": 3.0, "PBEsol": 3.0, "LDA": 3.0}, "each element's rough share of the states at the Fermi level within the atoms' spheres, in r²SCAN, %": {"Ru": 91, "Ta": 9}, "the relaxed cells, in PBEsol": {"density, g/cm³": 13.4, "the perfect crystal's density, g/cm³": 12.7, "swelling over the perfect crystal with as many sites, % by volume (unsure by 0.5 points or more)": 3.7, "the largest principal strain of any cell against the perfect crystal, at equal volumes, % (unsure by up to 2 points)": 0.5, "rms move of the atoms from their sites, Å": 0.06, "shortest and typical distance from an atom of the first element to the nearest of the second, Å": {"Ta–Ta": [2.75, 2.83], "Ta–Ru": [2.55, 2.61], "Ru–Ru": [2.57, 2.62]}}, "the first cell": {"vectors, Å": [[5.427, -9.402, -8.622], [10.849, 0.004, 8.614], [-5.426, -9.392, 8.612]], "atoms, Å": [["Ru", 1.36, -14.92, 1.05], ["Ru", 2.7, -15.66, 3.16], ["Ru", 1.39, -13.35, 3.28], ["Ru", 0.0, -12.54, 5.36], ["Ru", 1.36, -13.3, 7.54], ["Ru", -1.37, -10.17, 5.38], ["Ru", -0.02, -10.96, 7.52], ["Ru", -2.7, -7.83, 5.39], ["Ru", -1.36, -8.62, 7.51], ["Ru", 2.73, -17.24, 1.01], ["Ru", 4.1, -18.03, 3.17], ["Ru", 5.43, -15.62, 7.58], ["Ru", 2.72, -12.57, 1.02], ["Ru", 4.05, -13.3, 3.18], ["Ru", 2.67, -12.52, 5.4], ["Ru", 4.07, -13.3, 7.56], ["Ru", 1.34, -10.13, 1.1], ["Ru", 2.66, -10.97, 3.23], ["Ru", 1.33, -10.17, 5.4], ["Ru", 2.69, -10.97, 7.57], ["Ru", 1.35, -10.22, 9.67], ["Ru", 2.78, -10.92, 11.78], ["Ru", -0.01, -7.84, 1.07], ["Ru", 1.3, -8.62, 3.24], ["Ru", -0.01, -7.83, 5.36], ["Ru", 1.34, -8.62, 7.51], ["Ru", -0.05, -7.83, 9.62], ["Ru", 1.32, -8.62, 11.76], ["Ru", -1.35, -5.48, 5.39], ["Ru", -0.02, -6.29, 7.53], ["Ru", 4.07, -14.9, 1.07], ["Ru", 5.45, -15.69, 3.19], ["Ru", 2.72, -12.54, -3.25], ["Ru", 4.05, -13.33, -1.09], ["Ru", 6.79, -14.86, 5.41], ["Ru", 8.13, -15.63, 7.6], ["Ru", 5.4, -12.57, 1.08], ["Ru", 6.81, -13.32, 3.22], ["Ru", 6.83, -13.32, 7.6], ["Ru", 5.44, -12.53, 9.69], ["Ru", 6.8, -13.3, 11.87], ["Ru", 4.09, -10.18, -3.23], ["Ru", 5.41, -11.02, -1.14], ["Ru", 5.43, -10.97, 3.22], ["Ru", 5.45, -10.95, 7.61], ["Ru", 4.07, -10.2, 9.66], ["Ru", 5.45, -10.95, 11.84], ["Ru", 2.69, -7.82, -3.25], ["Ru", 4.01, -8.6, -1.13], ["Ru", 2.67, -7.81, 1.06], ["Ru", 2.68, -7.8, 5.44], ["Ru", 4.02, -8.62, 7.58], ["Ru", 4.14, -8.63, 11.84], ["Ru", 9.51, -18.03, 7.52], ["Ru", 1.36, -5.48, 1.09], ["Ru", 2.66, -6.25, 3.22], ["Ru", 1.32, -5.49, 5.34], ["Ru", 2.66, -6.25, 7.53], ["Ru", 6.73, -14.9, 1.02], ["Ru", 8.14, -15.61, 3.2], ["Ru", 0.0, -3.13, 1.08], ["Ru", 1.35, -3.91, 3.19], ["Ru", 5.41, -12.55, -3.28], ["Ru", 6.74, -13.34, -1.15], ["Ru", 9.5, -14.9, 9.7], ["Ru", 0.0, -15.62, 3.21], ["Ru", 8.19, -12.45, 5.39], ["Ru", 9.49, -13.28, 7.61], ["Ru", 8.12, -12.5, 9.73], ["Ru", -1.38, -13.33, 3.26], ["Ru", 6.77, -10.17, 1.13], ["Ru", 8.1, -10.96, 3.28], ["Ru", 6.8, -10.13, 5.42], ["Ru", 8.1, -10.97, 7.57], ["Ru", 6.81, -10.17, 9.73], ["Ru", 8.15, -10.96, 11.84], ["Ru", 6.8, -10.18, 14.0], ["Ru", -2.7, -10.94, 7.5], ["Ru", 5.4, -7.79, -3.25], ["Ru", 5.41, -7.79, 1.09], ["Ru", 6.82, -8.62, 3.23], ["Ru", 5.43, -7.85, 5.4], ["Ru", 6.81, -8.62, 7.56], ["Ru", 5.5, -7.84, 9.71], ["Ru", 6.82, -8.61, 11.87], ["Ru", 5.48, -7.83, 14.01], ["Ru", -4.07, -8.62, 7.55], ["Ru", 4.07, -5.49, -3.22], ["Ru", 5.4, -6.22, -1.08], ["Ru", 4.04, -5.47, 1.04], ["Ru", 4.0, -5.48, 5.34], ["Ru", 4.09, -5.51, 9.71], ["Ru", 5.44, -6.28, 11.8], ["Ru", 10.86, -15.65, 7.54], ["Ru", -2.7, -12.5, 5.36], ["Ru", 4.08, -3.93, -1.11], ["Ru", 2.71, -3.12, 1.08], ["Ru", 4.02, -3.9, 3.19], ["Ru", 2.68, -3.14, 5.36], ["Ru", 4.01, -3.92, 7.46], ["Ru", 9.49, -13.31, 3.22], ["Ru", 1.35, -0.83, 1.01], ["Ru", 2.71, -1.58, 3.19], ["Ru", 6.78, -10.21, -3.3], ["Ru", 8.08, -10.99, -1.14], ["Ru", -0.02, -17.22, 1.04], ["Ru", 10.92, -12.55, 5.4], ["Ru", 1.4, -13.35, -1.09], ["Ru", 9.45, -10.13, 1.09], ["Ru", 9.44, -10.11, 5.41], ["Ru", 9.47, -10.15, 9.72], ["Ru", -0.01, -10.94, 3.25], ["Ru", 9.45, -8.58, -1.03], ["Ru", 8.14, -7.8, 1.13], ["Ru", 9.48, -8.56, 3.27], ["Ru", 8.12, -7.79, 5.4], ["Ru", 9.49, -8.56, 7.56], ["Ru", 8.15, -7.83, 9.7], ["Ru", -1.36, -8.61, 3.25], ["Ru", 1.3, -14.88, 5.4], ["Ru", 8.12, -6.23, -1.04], ["Ru", 6.77, -5.47, 1.05], ["Ru", 8.19, -6.25, 3.24], ["Ru", 6.83, -5.46, 5.39], ["Ru", 8.18, -6.26, 7.57], ["Ru", 6.85, -5.53, 9.73], ["Ru", 8.16, -6.27, 11.86], ["Ru", 12.26, -14.89, 5.38], ["Ru", 2.73, -15.67, -1.11], ["Ru", 5.41, -3.15, 1.0], ["Ru", 5.42, -3.2, 5.38], ["Ru", 6.85, -3.89, 7.5], ["Ru", 12.27, -13.33, 3.25], ["Ru", -1.39, -10.16, 9.64], ["Ru", 5.35, -1.57, 3.15], ["Ru", 9.45, -10.23, -3.29], ["Ru", 12.27, -10.12, 5.37], ["Ru", 2.72, -11.02, -1.13], ["Ru", 10.83, -7.83, 1.15], ["Ru", 12.21, -8.56, 3.23], ["Ru", 10.86, -7.81, 5.38], ["Ru", 1.35, -8.57, -1.07], ["Ru", 9.51, -5.47, 1.09], ["Ru", 10.85, -6.24, 3.23], ["Ru", 9.52, -5.47, 5.37], ["Ru", 10.83, -6.27, 7.54], ["Ru", 9.51, -5.47, 9.69], ["Ru", -0.01, -6.28, 3.22], ["Ru", 2.73, -12.52, 9.67], ["Ru", 9.54, -3.92, 3.21], ["Ru", 8.2, -3.15, 5.42], ["Ru", 9.49, -3.92, 7.56], ["Ru", 8.19, -3.1, 9.71], ["Ru", -1.36, -3.93, 3.24], ["Ru", 8.14, -1.56, 7.55], ["Ru", 12.22, -10.2, 1.13], ["Ru", 13.62, -10.98, 3.23], ["Ru", 5.46, -17.27, 5.36], ["Ru", 13.59, -7.82, 1.11], ["Ru", 4.03, -8.63, -5.38], ["Ru", 6.79, -14.87, 9.74], ["Ru", 13.57, -6.26, 3.24], ["Ru", 12.22, -5.48, 5.35], ["Ru", 2.72, -6.27, -1.11], ["Ru", 10.85, -3.12, 5.34], ["Ru", 4.11, -10.18, 14.0], ["Ru", 10.83, -1.54, 7.52], ["Ru", 14.91, -10.17, 1.09], ["Ru", 5.39, -11.0, -5.41], ["Ta", 0.03, -12.56, 1.18], ["Ta", 4.09, -14.89, 5.37], ["Ta", 5.54, -12.53, 5.4], ["Ta", 4.05, -10.23, 0.92], ["Ta", 4.02, -10.18, 5.49], ["Ta", 3.99, -8.62, 3.2], ["Ta", 2.72, -7.82, 9.7], ["Ta", 8.17, -17.2, 5.24], ["Ta", 6.7, -8.64, -0.97], ["Ta", 5.42, -6.21, 3.29], ["Ta", 5.43, -6.25, 7.53], ["Ta", 9.57, -14.78, 5.42], ["Ta", 8.08, -12.5, 1.03], ["Ta", 6.72, -8.64, -5.52], ["Ta", 10.83, -10.91, 3.35], ["Ta", 10.85, -10.92, 7.44], ["Ta", 8.17, -7.92, -3.24], ["Ta", 6.84, -3.79, 3.21], ["Ta", 10.97, -12.68, 1.08], ["Ta", 10.71, -10.99, -1.08], ["Ta", 6.78, -0.92, 5.21], ["Ta", 12.2, -8.55, -0.95], ["Ta", 1.36, -3.91, -1.09]]}, "run_times": ["relaxations with the learned potential PET-MAD, and not DFT, 4 runs (192 atoms): 30 to 36 s each on 4 vCPUs (AMD EPYC, Intel Xeon).", "PBEsol relaxation, in VASP, 4 runs (192 atoms): 1,174 to 2,666 s each on 32 vCPUs (AMD EPYC, Intel Xeon).", "r²SCAN single point with optical matrix elements, in VASP, 6 runs (192 atoms): 1,785 to 5,364 s each on 32 vCPUs (AMD EPYC, Intel Xeon).", "PBEsol single point with optical matrix elements, in VASP, 6 runs (192 atoms): 1,512 to 4,309 s each on 32 vCPUs (AMD EPYC).", "LDA single point with optical matrix elements, in VASP, 6 runs (192 atoms): 1,938 to 3,692 s each on 32 vCPUs (AMD EPYC, Intel Xeon)."]}